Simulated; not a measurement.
{"formula": "TlAc2CoO6", "space_group": "P4mm", "property": "Bader charges", "method": {"name": "r²SCAN+U (U = 2.3 eV on Co), with Bader's analysis of the density", "program": "our DFT code", "known_error": "In our tests on over 100 crystals, our DFT code's and VASP's mean charges of an element differed by 0.01 e in the median, and by about 0.3 e at most, in perchlorates, where our DFT code's match a calculation with all the electrons."}, "notes": ["A Bader charge is not an oxidation state: in a salt it's usually smaller, and in an alloy it also counts how the atoms share the space.", "Our own script averages the atoms' charges, and gives any maximum of the density on a bond between two like atoms of a non-metal or metalloid to those atoms.", "The values leave out spin–orbit coupling.", "The remaining notes are on the crystal's structure and ground state.", "In our tests on oxides, the gap in r²SCAN with a U missed measured ones by 0.5 eV on average, and was about as often too wide as too narrow.", "r²SCAN+U can choose the wrong magnetic order, or give one to a crystal that really has none."], "values": {"mean_charges_e": {"Tl": 1.51, "Co": 1.65, "Ac": 2.28, "O": -1.29}, "mean_basin_volumes_Å3": {"Tl": 16.3, "Co": 8.7, "Ac": 22.8, "O": 13.9}}, "structure": {"cell": {"a": 5.626, "c": 4.879}, "sites": [["Tl", "1a", 0, 0, 0], ["Co", "1b", 0.5, 0.5, -0.0004], ["Ac", "2c", 0.5, 0, 0.4486], ["O", "1a", 0, 0, 0.5624], ["O", "1b", 0.5, 0.5, 0.633], ["O", "4d", 0.2647, 0.2647, 0.1392]], "relaxed_in": "r²SCAN+U (U = 2.3 eV on Co)", "starting_structure": "a calculated one from the Alexandria database"}, "ground_state": {"method": "r²SCAN+U", "program": "our DFT code", "energy_above_hull_meV_per_atom": 126, "magnetic_order": "antiferromagnetic", "kind_of_order_is_decided_in_this_method": false}, "run_times": {"this_property": ["Our DFT code, r²SCAN+U single point with Bader charges (20 atoms, 128 k-points, spin-polarised): 60 s on 16 vCPUs (Intel Xeon)."]}}